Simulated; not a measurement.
{"formula": "Co2IrNb4Se12", "space_group": "C2/m", "property": "magnetic ground state among collinear orders", "method": {"name": "r²SCAN+rVV10", "program": "dft", "known_error": "On metals of V to Ni other than oxides and halides in our tests, it told rightly whether a magnet has a net moment or is an antiferromagnet in 82 of 96, made strong magnets' net moments 14% too large on average, and gave moments to 13 of 22 that have no magnetic order. Its competing phases and elements may have used any of our builds. Put on one zero, their energies agreed within 0.13 meV per atom in nine of ten, but about one magnetic run in fifty ended in another state."}, "notes": ["The values leave out spin–orbit coupling."], "structure": {"cell": {"a": 13.176, "b": 3.372, "c": 19.182, "beta": 109.7}, "sites": [["Co", "4i", 0.2279, 0, 0.282], ["Ir", "2a", 0, 0, 0], ["Nb", "4i", 0.2586, 0, 0.5954], ["Nb", "4i", 0.3819, 0, 0.855], ["Se", "4i", 0.0412, 0, 0.8858], ["Se", "4i", 0.1283, 0, 0.4513], ["Se", "4i", 0.1925, 0, 0.0707], ["Se", "4i", 0.19, 0, 0.766], ["Se", "4i", 0.3776, 0, 0.3911], ["Se", "4i", 0.4025, 0, 0.7225]], "relaxed_in": "r²SCAN+rVV10", "starting_structure": "a calculated one from the Open Quantum Materials Database"}, "values": {"magnetic_order": "none", "kind_of_order_is_decided_in_this_method": true, "net_moment_μB_per_formula_unit": 0.0}, "ground_state": {"method": "r²SCAN+rVV10", "program": "dft", "energy_above_hull_meV_per_atom": 42}, "notes_on_the_results": {"notes": ["No lower state came from starting with parallel or opposed spins."]}}